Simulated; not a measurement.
{"formula": "Sr2MgRh4Ga3", "space_group": "P-4m2", "property": "relaxed structure and formation energy", "method": {"name": "r²SCAN", "program": "dft", "known_error": "On alloys and other crystals with few anions or none in our tests, it missed measured formation enthalpies by 0.05 eV per atom and volumes by 1.5% on average. Its competing phases and elements may have used any of our builds. Put on one zero, their energies agreed within 0.13 meV per atom in nine of ten, but about one magnetic run in fifty ended in another state."}, "notes": ["A learned potential took the relaxation's first steps, and DFT finished it. No distortion of lower symmetry was looked for, except any that an order of spins or orbitals brings, so the crystal may be unstable against one.", "The hull is built from a list of measured and predicted phases of these elements, in the same method. Most of those were relaxed by a learned potential and then loosely by DFT, which in a few left the potential's cell as it was.", "In our tests the cohesive energies of 22 transition metals missed by 0.4 eV per atom on average, and a compound carries its elements' errors in proportion.", "The states at the Fermi level are averaged over about 0.1 eV.", "A label such as Rh1 counts that element's sites, in the structure's order.", "The formation energy is relative to fcc Sr (ferromagnetic in r²SCAN, unlike the real metal; the moments lower that metal by about 8 meV per Sr atom), hcp Mg, fcc Rh and α-Ga.", "Our list of phases has no other structure of this formula, so none was compared."], "values": {"formation_energy_eV_per_atom": -0.662, "energy_above_hull_meV_per_atom": 50, "cohesive_energy_eV_per_atom": 4.22, "band_gap_eV": 0.0, "states_at_fermi_level_per_eV_per_atom": 0.34, "unenhanced_sommerfeld_coefficient_mJ_per_K2_per_mol_of_atoms": 0.79, "density_g_per_cm3": 7.07, "volume_Å3_per_atom": 19.28, "magnetic_order": "none", "dimensions_of_bonding": 3, "is_polar": false, "nearest_neighbours_Å": {"Rh–Ga": 2.48, "Mg–Rh": 2.56, "Sr–Rh": 3.26}, "neighbours": {"Sr": "8 Rh (4 at 3.26 and 4 at 3.34 Å), 6 Ga (4 at 3.30 and 2 at 3.45 Å) and 2 Mg at 3.45 Å", "Mg": "4 Rh at 2.56 Å, 4 Ga at 3.07 Å and 4 Sr at 3.45 Å [distorted cuboctahedron]", "Rh1 and Rh2": "4 Ga at 2.48 Å, 4 Rh at 3.07 Å and 4 Sr at 3.26 Å [distorted cuboctahedron]", "Rh3": "3 Ga (1 at 2.54 and 2 at 2.56 Å), 2 Mg at 2.56 Å and 4 Sr at 3.34 Å", "Ga1": "4 Rh at 2.56 Å, 4 Mg at 3.07 Å and 4 Sr at 3.45 Å [distorted cuboctahedron]", "Ga2": "5 Rh (4 at 2.48 and 1 at 2.54 Å) and 4 Sr at 3.30 Å"}, "shortest_distances_of_other_pairs_Å": {"Ga–Ga": 3.91}, "lowest_mixture_of_other_formulas": [{"formula": "SrRhGa", "space_group": "P4/nmm", "share_of_atoms": 0.6, "formation_energy_eV_per_atom": -0.699, "structure_is_from": "OQMD"}, {"formula": "MgRh2Ga", "space_group": "Fm-3m", "share_of_atoms": 0.4, "formation_energy_eV_per_atom": -0.731, "structure_is_from": "the Materials Project"}], "energy_above_that_mixture_meV_per_atom": 50}, "structure": {"cell": {"a": 4.34, "c": 10.234}, "sites": [["Sr", "2g", 0, 0.5, 0.262], ["Mg", "1a", 0, 0, 0], ["Rh", "1c", 0.5, 0.5, 0.5], ["Rh", "1d", 0, 0, 0.5], ["Rh", "2g", 0, 0.5, 0.8668], ["Ga", "1b", 0.5, 0.5, 0], ["Ga", "2g", 0, 0.5, 0.6183]], "relaxed_in": "r²SCAN", "before_relaxation": {"source": "a calculated one from the Alexandria database", "space_group": "P-4m2", "cell": {"a": 4.378, "c": 10.307}, "sites": [["Sr", "2g", 0, 0.5, 0.2614], ["Mg", "1a", 0, 0, 0], ["Rh", "1c", 0.5, 0.5, 0.5], ["Rh", "1d", 0, 0, 0.5], ["Rh", "2g", 0, 0.5, 0.8667], ["Ga", "1b", 0.5, 0.5, 0], ["Ga", "2g", 0, 0.5, 0.6196]]}}, "notes_on_the_results": {"notes": ["No lower state came from starting with parallel spins."]}, "run_times": {"relaxation_and_ground_state": ["The learned potential PET-MAD, first guess at the structure, which DFT may not use (10 atoms): 15 s on 4 vCPUs (AMD EPYC).", "r²SCAN single point, 5 runs (10 atoms): from 12 s (192 k-points, light settings) to 25 s (486 k-points) on 4 vCPUs (AMD EPYC), summing to 90 s.", "r²SCAN relaxation (10 atoms, 196 k-points, 5 steps): 27 s on 4 vCPUs (AMD EPYC).", "r²SCAN relaxation (10 atoms, 486 k-points, 4 steps): 15 s on 16 vCPUs (AMD EPYC).", "r²SCAN single point with band energies (10 atoms, 256 k-points, bands at 126 k-points): 16 s on 16 vCPUs (AMD EPYC).", "Together these used 17 vCPU-minutes."]}}